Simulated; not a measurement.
{"formula": "C16H12N8PdPtS4", "space_group": "C2/m", "property": "band gap", "method": {"name": "HSE06, without phonons or spin–orbit coupling, but for the values that name the coupling", "program": "dft", "known_error": ""}, "notes": ["The change that spin–orbit coupling makes to the gap is from HSE06 made self-consistent with it.", "Coordinates of k are in the reciprocal axes of the conventional cell."], "values": {"band_gap_eV": 2.24, "gap_type": "indirect", "valence_top_at": "zone-boundary point k = (1, 0, 0)", "conduction_bottom_at": "zone-boundary point k = (0.5, 0.5, 0)", "least_direct_gap_eV": 2.3, "least_direct_gap_at": "zone-boundary point k = (1, 0, 0)", "band_gap_with_spin_orbit_eV": 2.24, "least_direct_gap_with_spin_orbit_eV": 2.28}, "structure": {"cell": {"a": 19.835, "b": 6.393, "c": 9.002, "beta": 92.97}, "sites": [["Pd", "2a", 0, 0, 0], ["Pt", "2b", 0, 0.5, 0], ["C", "4i", 0.1223, 0, 0.2376], ["C", "4i", 0.1539, 0, 0.1044], ["C", "4i", 0.1604, 0, 0.3741], ["C", "4i", 0.225, 0, 0.1055], ["C", "4i", 0.2952, 0, 0.7527], ["C", "4i", 0.3807, 0, 0.4137], ["C", "4i", 0.4123, 0, 0.888], ["C", "4i", 0.4519, 0, 0.1849], ["N", "4i", 0.1902, 0, 0.4889], ["N", "4i", 0.2836, 0, 0.1081], ["N", "4i", 0.3604, 0, 0.8243], ["N", "4i", 0.4225, 0, 0.2918], ["H", "4i", 0.2989, 0, 0.6329], ["H", "4i", 0.4123, 0, 0.5168], ["H", "8j", 0.1508, 0.3599, 0.5921], ["H", "8j", 0.2322, 0.3615, 0.2143], ["S", "4i", 0.0353, 0, 0.2487], ["S", "4i", 0.1108, 0, 0.9329]], "relaxed_in": "r²SCAN+rVV10", "starting_structure": "a measured one from the Crystallography Open Database"}, "ground_state": {"method": "r²SCAN+rVV10", "program": "dft", "energy_above_hull_meV_per_atom": 377, "band_gap_eV": 1.48, "band_gap_with_spin_orbit_eV": 1.47, "magnetic_order": "none"}, "notes_on_the_results": {"notes": ["The remaining notes are on the crystal's structure and ground state.", "Its volume ends 5% smaller than in the measured structure from which it began. The calculation leaves out thermal and zero-point expansion."]}, "run_times": {"this_property": ["HSE06 single point with band energies (42 atoms, 30 k-points, bands at 5 k-points): 47 s on 32 vCPUs (Intel Xeon).", "HSE06 single point with band energies (42 atoms, 6 k-points, bands at 2 k-points): 32 s on 16 vCPUs (Intel Xeon).", "HSE06+SOC single point with band energies (42 atoms, 6 k-points, bands at 2 k-points): 3.2 min on 32 vCPUs (Intel Xeon).", "Together these used 2.3 vCPU-hours."]}}